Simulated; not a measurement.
{"formula": "Ga2Se3", "space_group": "Cc", "property": "relaxed structure and ground state", "method": {"name": "rev-vdW-DF2", "program": "VASP 6.6.1", "in_general": "The crystal is relaxed with density functional theory in VASP, a plane-wave PAW code, using rev-vdW-DF2, a nonlocal van der Waals functional, with spin. DFT starts from a learned potential's guess (PET-MAD or PET-OMat) where that lies near the starting structure, and from the starting structure too where the guess goes far. A few collinear magnetic orders are tried wherever a moment survives, and the relaxation keeps the starting symmetry unless such an order lowers it. All this is at 0 K, for perfectly ordered crystals, without zero-point energy, spin–orbit coupling or a Hubbard U. VASP gives the energies, forces and stresses, and our own optimiser moves the atoms and the cell, with the stress corrected for the finite cutoff."}, "values": {"volume_Å3_per_atom": 25.09, "density_g_per_cm3": 4.98, "formation_energy_eV_per_atom": -0.563, "band_gap_eV": 0.93, "least_direct_gap_eV": 0.93, "magnetic_order": "none"}, "structure": {"cell": {"a": 6.722, "b": 11.747, "c": 6.713, "beta": 108.84}, "sites": [["Ga", "4a", 0, 0.0857, 0], ["Ga", "4a", 0.03, 0.2521, 0.5035], ["Se", "4a", 0.129, 0.4184, 0.3574], ["Se", "4a", 0.1398, 0.2635, 0.8926], ["Se", "4a", 0.1718, 0.0781, 0.388]], "relaxed_in": "rev-vdW-DF2", "starting_structure": "a measured one from the Crystallography Open Database", "before_relaxation": {"space_group": "Cc", "cell": {"a": 6.66, "b": 11.65, "c": 6.66, "beta": 108.12}, "sites": [["Ga", "4a", 0, 0.0798, 0], ["Ga", "4a", 0.0301, 0.2568, 0.5033], ["Se", "4a", 0.1312, 0.4207, 0.3632], ["Se", "4a", 0.1411, 0.2572, 0.8927], ["Se", "4a", 0.1678, 0.0818, 0.3884]]}}, "measured": ["Measured at an unlisted temperature: a = 6.660 Å, b = 11.650 Å, c = 6.660 Å and β = 108.12° (Acta Crystallographica C 39, 968, 1983; COD 2020137). The relaxed volume is 2.1% larger. In the measured cell, the relaxed fractional coordinates put every atom within 0.08 Å of its measured place."], "notes_on_the_results": {"notes": ["Relaxed Ga₂Se₃: space group Cc, 10 atoms in the primitive cell, 25.09 Å³ per atom, 4.98 g/cm³", "Neighbours: Ga1 has 4 Se (1 at 2.37, 1 at 2.48 and 2 at 2.49 Å) [GaSe₄ tetrahedron, angles 101 to 120°]. Ga2 has 4 Se (1 at 2.38, 2 at 2.48 and 1 at 2.49 Å) [GaSe₄ tetrahedron, angles 104 to 111°]. Se1 has 2 Ga at 2.37 and 2.38 Å (102° apart). Se2 has 3 Ga (1 at 2.48 and 2 at 2.49 Å). Se3 has 3 Ga (2 at 2.48 and 1 at 2.49 Å). The shortest Ga–Ga distance is 3.70 Å.", "Formation energy: −0.563 eV per atom, from α-Ga (space group Cmce) and trigonal Se (space group P3_121).", "Magnetism: no moments survive from a start with parallel spins.", "Band gap (rev-vdW-DF2): 0.93 eV, direct, at Γ."]}, "run_times": {"this_calculation": ["VASP, rev-vdW-DF2 single point, 2 runs (10 atoms): 51 s (3×3×3 k-mesh, spin-polarised, light settings) and 85 s (100 k-points) on 16 vCPUs.", "The learned potential PET-OMat, finite-difference Hessian to precondition DFT's relaxation (10 atoms): 8 s on 4 vCPUs (AMD EPYC).", "VASP, rev-vdW-DF2 relaxation (10 atoms, 36 k-points, 3 steps): 2.5 min on 16 vCPUs (Intel Xeon).", "VASP, rev-vdW-DF2 single point with band energies (10 atoms, 96 k-points, bands at 155 k-points): 4.0 min on 16 vCPUs (Intel Xeon).", "Together these used 2.3 vCPU-hours."]}}